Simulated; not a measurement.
{"formula": "KNa2P3O9", "space_group": "P-1", "property": "point defect", "of": {"defect": "interstitial H"}, "method": {"name": "r²SCAN supercell at one k-point, searched from several starting structures in PBEsol, corrected for its size, and set against HSE06's band edges", "program": "VASP 6.6.1, with our DFT code for the band edges and the permittivity, and pydefect 0.10.1 for the correction", "known_error": "Hydrogen's levels were 0.07 eV from measured ones on average in eight semiconductors, though in wide gaps it came out deep where a shallow state is also seen; formation energies were 0.5 eV off for Schottky and Frenkel pairs, nearly all in halides, and a like calculation of neutral oxygen vacancies was 0.8 eV off."}, "notes": ["Charges from +1 to −1 were calculated, in a supercell of 90 atoms whose images lie 10.8 Å apart. There, at one mean-value k-point, away from Γ, VASP relaxed eleven defect structures with PBEsol, and then, with r²SCAN, the best at each charge that the defect held. A relaxation stops, often at its first step in the second functional, once it is predicted to gain under 4 meV more in the first or 8 meV in the second, and that gain is counted. One that runs out of steps may have up to 50 meV left. The size correction (after Kumagai and Oba) uses a static permittivity of 5.4 to 6.7 by axis.", "Only its likeliest places were calculated, so a lower one may have been missed. Only the nearest neighbours are listed, so longer bonds may be left out. HSE06 often makes so wide a gap too narrow, by a few tenths of an eV or, in the widest, by over 2 eV, so levels may lie further from one edge or both than is given, and one just inside the true gap may be missed. The edges' error also passes into the formation energies of charged states, and of those with a shallow or localised carrier.", "The remaining notes are on the crystal's structure and ground state.", "The gap in r²SCAN is typically 20 to 30% too narrow, by our tests."], "structure": {"cell": {"a": 6.728, "b": 6.878, "c": 9.449, "alpha": 86.91, "beta": 70.04, "gamma": 75.55}, "sites": [["K", "2i", 0.1588, 0.4648, 0.1628], ["Na", "2i", 0.2274, 0.9273, 0.8294], ["Na", "2i", 0.2851, 0.2166, 0.4869], ["P", "2i", 0.237, 0.7448, 0.4763], ["P", "2i", 0.2931, 0.9547, 0.1942], ["P", "2i", 0.3746, 0.3877, 0.7811], ["O", "2i", 0.0623, 0.6496, 0.5671], ["O", "2i", 0.1492, 0.8723, 0.3503], ["O", "2i", 0.1576, 0.0042, 0.0963], ["O", "2i", 0.248, 0.2659, 0.7386], ["O", "2i", 0.2583, 0.5785, 0.8697], ["O", "2i", 0.3326, 0.867, 0.548], ["O", "2i", 0.3943, 0.1067, 0.2294], ["O", "2i", 0.4317, 0.5682, 0.3662], ["O", "2i", 0.479, 0.7483, 0.1264]], "relaxed_in": "r²SCAN", "starting_structure": "a measured one from the Crystallography Open Database"}, "values": {"host_band_gap_eV": 7.16, "stable_charges": [1, -1], "transition_levels": [{"charges": "+1/-1", "above_valence_band_eV": 3.96, "below_conduction_band_eV": 3.2}], "formation_energy_with_fermi_level_at_valence_band_top_eV": {"+1": -1.96, "-1": 5.96}, "formation_energy_with_fermi_level_in_mid_gap_eV": 1.62, "growth_for_these_energies": {"favours_the_defect": "most", "chemical_potentials_from_elements_at_0_K_eV": {"H": -0.71}, "in_equilibrium_with": ["H₂ gas at 1000 K and 1 bar"]}}, "ground_state": {"method": "r²SCAN", "program": "our DFT code", "energy_above_hull_meV_per_atom": 1, "magnetic_order": "none"}, "notes_on_the_results": {"notes": ["Aligned by the mean electrostatic potential, HSE06's valence-band top lies 0.84 eV below r²SCAN's, and its conduction-band bottom 0.29 eV above r²SCAN's, whose gap is 6.02 eV with the supercell's settings. Unless it is said below, a deep level stays put while those edges move, so its depth changes by that edge's shift.", "The level (+1/−1) takes more than one electron at once (negative U), and there the charge 0 lies 0.26 eV higher with its electron self-trapped (and its self-interaction taken out).", "At a charge of +1, it has 1 O at 1.01 Å. At a charge of −1, it has 1 P at 1.40 Å, and one P atom has moved 0.9 Å towards it.", "The following capture's numbers are only for information, and aren't settled, since one of its two states is never stable. At a charge of 0 the defect can capture a hole from the valence-band top, which frees 4.22 eV. The atoms then move, by 6.2 amu^½ Å in mass-weighted distance, and give 3.61 eV to phonons, so the emission peaks at 0.61 eV. Of that relaxation, 0.50 eV is the correction for the cell's size, mostly for the ions' polarisation beyond it. The motion and its forces are only those within the cell. By the forces that set off that motion, the phonons' mean energy is 58 meV, and so the Huang–Rhys factor is 63. That makes the band 1.07 eV wide at half its height in the cold, and 1.20 eV at 300 K. The two states' parabolas cross 0.03 eV up, which is the classical barrier to capture without light. Any error in HSE06's gap passes into these energies. This capture is at the level (+1/0), 4.22 eV above the valence-band top and 2.94 eV below the conduction-band bottom. That isn't among the levels above, since the state at a charge of 0 misses being stable by 0.26 eV where it comes nearest. In that state the electron traps itself. 36% of its orbital is on one P, with 48% in all on three O nearby. The P's 4 bonds to O, of 1.46 to 1.58 Å, lengthen by between 0.03 and 0.40 Å. At one O, the angle between its two bonds closes from 130° to 111°.", "With the Fermi level at the valence-band top, the formation energy is 2.26 eV at a charge of 0. By these runs that charge is never stable.", "H₂ is taken as no richer than at 1000 K and 1 bar, and all else is at 0 K. Steam and hydrogen's other gaseous compounds are counted only as solids at 0 K, so in a crystal that hydrogen reduces easily the true formation energy is higher. With the Fermi level less than 1.96 eV above the valence-band top, or less than 1.20 eV below the conduction-band bottom, its energy is below zero, so it would form until it had pushed the Fermi level back."]}, "run_times": {"this_property": ["Our DFT code, r²SCAN single point (30 atoms, 24 k-points): 23 s on 4 vCPUs (AMD EPYC).", "Our DFT code, HSE06 single point with band energies (30 atoms, 18 k-points, bands at 3 k-points): 2.1 min on 16 vCPUs (AMD EPYC).", "Our DFT code, r²SCAN single point with band energies (30 atoms, 60 k-points, bands at 4 k-points): 13 s on 16 vCPUs (AMD EPYC).", "Our DFT code, r²SCAN DFPT Γ-point phonons, permittivity and Born charges with their ground state (30 atoms, 24 k-points, further k-points of its own for the field's response): 87 s on 16 vCPUs (AMD EPYC).", "pydefect, finite-size charge corrections, 15 runs: 2 to 3 s each on 4 vCPUs, summing to 37 s.", "Its runs, timed or not, include those on the perfect crystal, and any on an element, but not those behind its hull of competing phases."]}}